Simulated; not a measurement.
{"formula": "HfTiCu4", "space_group": "Cmmm", "property": "orbital make-up of the electronic states", "method": {"name": "r²SCAN, with Löwdin's projections of the states", "program": "our DFT code", "known_error": "In our tests on 61 crystals, our DFT code and VASP agreed within 0.05 eV on a centre and 1 point on a share nine times in ten, but another choice of orbitals often changes a share by 10 to 60% of itself, and typically moves a centre by 0.1 eV, or by 0.3 for an early metal's d and 0.7 for a metal's p."}, "notes": ["Our DFT code projects the states on free atoms' orbitals, made orthogonal by Löwdin's method, and our own script averages over energy, so counts and shares are approximate.", "A shell's centre is the mean energy of the middle 80% of its filled states, over all its element's atoms, and its marks are the means around their 10% and 90% points. Its count includes its share of the bonds, so a formally empty shell has one too.", "Energies are from the Fermi level, and states are counted down to −12 eV, or −17 for Hf 5d and Ti 3d. A shell may have gaps between its marks, so its centre is a mean and needn't be a level. Weight in a distant band can pull a mark far out, and the centre too.", "Densities of states are of both spins, and are converged to about 5%, except beside narrow peaks and in dips. Those at the Fermi level are averaged over about 0.1 eV, so beside a steep edge they take in its tail.", "The rest of the states lies in shells that aren't named, such as most elements' outer s, or in no orbital, as between the atoms. Most metals' empty p shells aren't projected on, so their neighbours' counts and shares take in part of that weight.", "These states are calculated without spin–orbit coupling, which would split Hf 5d.", "The remaining notes are on the crystal's structure and ground state.", "r²SCAN can give a metal moments that are too large, or that the real one lacks, and can choose the wrong order."], "values": {"filled_shells": {"Hf 5d": {"electrons_per_atom": 3.4, "centre_eV": -2.9, "lower_mark_eV": -5.4, "upper_mark_eV": -0.6}, "Ti 3d": {"electrons_per_atom": 3.0, "centre_eV": -2.07, "lower_mark_eV": -4.9, "upper_mark_eV": -0.4}, "Cu 3d": {"electrons_per_atom": 9.7, "centre_eV": -3.81, "lower_mark_eV": -4.8, "upper_mark_eV": -2.8}}, "states_at_the_fermi_level_per_eV_per_atom": 0.27, "mean_states_per_eV_per_atom_in_ranges_from_the_fermi_level": {"−1.5 to 0 eV": 0.42, "−0.3 to 0 eV": 0.29, "0 to 0.3 eV": 0.31, "0 to 1.5 eV": 0.82}, "shares_at_the_fermi_level_percent": {"Ti 3d": 43, "Hf 5d": 26, "Cu 3d": 11, "the rest": 19}, "states_at_the_fermi_level_per_eV_per_atom_of_its_element": {"Hf 5d": 0.42, "Ti 3d": 0.7, "Cu 3d": 0.044}}, "structure": {"cell": {"a": 4.527, "b": 8.26, "c": 4.516}, "sites": [["Hf", "2a", 0, 0, 0], ["Ti", "2c", 0.5, 0, 0.5], ["Cu", "4i", 0, 0.3264, 0], ["Cu", "4j", 0, 0.1796, 0.5]], "relaxed_in": "r²SCAN", "starting_structure": "a calculated one from the Alexandria database"}, "ground_state": {"method": "r²SCAN", "program": "our DFT code", "energy_above_hull_meV_per_atom": 43, "magnetic_order": "antiferromagnetic"}, "notes_on_the_results": {"notes": ["Within 1.5 eV of the Fermi level the density of states, per eV and atom and averaged over about 0.1 eV, is highest (1.29) at +0.75 eV. Within 1.5 eV of the Fermi level it is lowest (0.24) at −0.40 eV."]}, "run_times": {"this_property": ["Our DFT code, r²SCAN single point with density of states (12 atoms, 320 k-points, 1,800-point k-mesh for the density of states, spin-polarised): 51 s on 16 vCPUs (AMD EPYC)."]}}